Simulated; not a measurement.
{"formula": "LiTaO3", "space_group": "P-1", "property": "infrared spectrum", "method": {"name": "r²SCAN, from the harmonic vibrations at Γ and the Born charges", "program": "dft", "known_error": "In our tests of r²SCAN on 200 measured infrared and Raman lines of 41 crystals, half of the frequencies were within 1.6% and nine in ten within 7%, soft ones worst, but no intensity was compared with a measurement."}, "notes": ["By symmetry, the optical modes are 15Ag, seen in Raman spectra alone; and 12Au, seen in infrared spectra alone.", "Only a few kinds of bond are examined in naming a mode's motion, so it may also stretch others.", "The lines are at their harmonic, transverse frequencies. Stability away from Γ wasn't calculated. Intensities are areas, averaged over directions and for a mole of the formula as it's written. A relative one has the largest as 100, and is null where symmetry forbids the line. Only the main shares of the kinetic energy are given.", "The values leave out spin–orbit coupling.", "The remaining notes are on the crystal's structure and ground state.", "In a wide-gap oxide of Ti, V, Nb, Ta, Mo or W, the gap in r²SCAN is typically 0 to 15% below the measured edge of absorption, by our tests."], "values": {"infrared_active_lines": 12, "strongest_line_cm-1": 341, "its_intensity_km_per_mol": 1207, "total_intensity_km_per_mol": 4709, "highest_polar_longitudinal_frequency_cm-1": 809, "lines": [{"frequency_cm-1": 87, "symmetry": "Ag", "relative_intensity": null, "raman_active": true, "kinetic_energy": "Ta 96%"}, {"frequency_cm-1": 178, "symmetry": "Ag", "relative_intensity": null, "raman_active": true, "kinetic_energy": "O 93%"}, {"frequency_cm-1": 214, "symmetry": "Ag", "relative_intensity": null, "raman_active": true, "kinetic_energy": "Ta 77%, Li 17%"}, {"frequency_cm-1": 220, "symmetry": "Ag", "relative_intensity": null, "raman_active": true, "kinetic_energy": "Ta 75%, O 18%"}, {"frequency_cm-1": 238, "symmetry": "Au", "relative_intensity": 4, "raman_active": false, "kinetic_energy": "Li 65%, O 28%"}, {"frequency_cm-1": 243, "symmetry": "Ag", "relative_intensity": null, "raman_active": true, "kinetic_energy": "O 90%"}, {"frequency_cm-1": 246, "symmetry": "Au", "relative_intensity": 0, "raman_active": false, "kinetic_energy": "O 75%, Li 21%", "motion": "stretches Li–O"}, {"frequency_cm-1": 262, "symmetry": "Au", "relative_intensity": 8, "raman_active": false, "kinetic_energy": "Li 65%, O 23%", "motion": "stretches Li–O"}, {"frequency_cm-1": 288, "symmetry": "Ag", "relative_intensity": null, "raman_active": true, "kinetic_energy": "O 91%"}, {"frequency_cm-1": 302, "symmetry": "Au", "relative_intensity": 58, "raman_active": false, "kinetic_energy": "O 76%, Li 16%", "motion": "stretches Li–O"}, {"frequency_cm-1": 318, "symmetry": "Ag", "relative_intensity": null, "raman_active": true, "kinetic_energy": "Li 85%", "motion": "stretches Li–O"}, {"frequency_cm-1": 341, "symmetry": "Au", "relative_intensity": 100, "raman_active": false, "kinetic_energy": "O 62%, Li 30%", "motion": "stretches Li–O and Ta–O"}, {"frequency_cm-1": 357, "symmetry": "Ag", "relative_intensity": null, "raman_active": true, "kinetic_energy": "Li 88%", "motion": "stretches Li–O"}, {"frequency_cm-1": 380, "symmetry": "Au", "relative_intensity": 47, "raman_active": false, "kinetic_energy": "Li 74%, O 25%", "motion": "stretches Li–O"}, {"frequency_cm-1": 387, "symmetry": "Ag", "relative_intensity": null, "raman_active": true, "kinetic_energy": "Li 91%", "motion": "stretches Li–O"}, {"frequency_cm-1": 396, "symmetry": "Au", "relative_intensity": 59, "raman_active": false, "kinetic_energy": "O 95%", "motion": "stretches Ta–O"}, {"frequency_cm-1": 438, "symmetry": "Au", "relative_intensity": 32, "raman_active": false, "kinetic_energy": "O 91%", "motion": "stretches Ta–O"}, {"frequency_cm-1": 478, "symmetry": "Au", "relative_intensity": 4, "raman_active": false, "kinetic_energy": "O 96%", "motion": "stretches Ta–O"}, {"frequency_cm-1": 501, "symmetry": "Ag", "relative_intensity": null, "raman_active": true, "kinetic_energy": "O 97%", "motion": "stretches Ta–O"}, {"frequency_cm-1": 515, "symmetry": "Ag", "relative_intensity": null, "raman_active": true, "kinetic_energy": "O 99%", "motion": "stretches Ta–O"}, {"frequency_cm-1": 550, "symmetry": "Au", "relative_intensity": 33, "raman_active": false, "kinetic_energy": "O 75%, Ta 16%", "motion": "stretches Ta–O"}, {"frequency_cm-1": 565, "symmetry": "Ag", "relative_intensity": null, "raman_active": true, "kinetic_energy": "O 99%", "motion": "stretches Ta–O"}, {"frequency_cm-1": 604, "symmetry": "Au", "relative_intensity": 43, "raman_active": false, "kinetic_energy": "O 94%", "motion": "stretches Ta–O"}, {"frequency_cm-1": 662, "symmetry": "Ag", "relative_intensity": null, "raman_active": true, "kinetic_energy": "O 95%", "motion": "stretches Ta–O"}, {"frequency_cm-1": 673, "symmetry": "Ag", "relative_intensity": null, "raman_active": true, "kinetic_energy": "O 95%", "motion": "stretches Ta–O"}, {"frequency_cm-1": 729, "symmetry": "Ag", "relative_intensity": null, "raman_active": true, "kinetic_energy": "O 100%", "motion": "stretches Ta–O"}, {"frequency_cm-1": 797, "symmetry": "Au", "relative_intensity": 1, "raman_active": false, "kinetic_energy": "O 100%", "motion": "stretches Ta–O"}]}, "structure": {"cell": {"a": 5.082, "b": 5.159, "c": 5.316, "alpha": 77.25, "beta": 64.97, "gamma": 79.41}, "sites": [["Li", "2i", 0.2043, 0.4563, 0.1637], ["Ta", "2i", 0.3287, 0.0209, 0.8138], ["O", "2i", 0.0268, 0.7714, 0.9433], ["O", "2i", 0.3308, 0.1974, 0.4553], ["O", "2i", 0.4552, 0.7588, 0.1064]], "relaxed_in": "r²SCAN", "starting_structure": "a calculated one from the Alexandria database"}, "ground_state": {"method": "r²SCAN", "program": "dft", "energy_above_hull_meV_per_atom": 63, "magnetic_order": "none"}, "notes_on_the_results": {"notes": ["The Born charges, as means over directions and each element's atoms, are 1.22 for Li, 5.46 for Ta and −2.23 for O. A line's dipole needn't follow from the mean Born charges, since their principal values run from 0.88 to 1.58 for Li, from 3.18 to 6.91 for Ta and from −4.07 to −0.82 for O.", "The remaining notes are on the crystal's structure and ground state.", "The crystal lies 63 meV per atom above another structure of this formula, a measured one (COD 2101846) in space group R3c."]}, "run_times": {"this_property": ["r²SCAN DFPT Γ-point phonons, permittivity and Born charges with their ground state (10 atoms, 80 k-points, further k-points of its own for the field's response): 16 s on 16 vCPUs (AMD EPYC)."]}}